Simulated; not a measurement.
{"formula": "La2MgTiO6", "space_group": "P2_1/c", "property": "the electronic and static permittivities, Born charges and optical vibrations at Γ", "method": {"name": "the dielectric response, starting from the crystal as relaxed in PBEsol", "program": "our DFT code", "run_in": "PBEsol", "as_run": ["Our DFT code calculated the response to a field and the vibrations at Γ by perturbation theory in PBEsol, for the relaxed crystal."], "by_quantity": ["birefringence: PBEsol, of the electrons alone, at long wavelengths; in size", "refractive index: PBEsol, of the electrons alone, at long wavelengths"], "in_general": "Perturbation theory gives the electronic permittivity and, except in most magnets, the Born charges. Where it can't take the ground state's functional, another stands in. Harmonic vibrations give the ions' part. Against measurements, r²SCAN's electronic permittivity was typically 5% off (HSE06's 2%), at worst 31% high or 66% low, and the top frequency 3%. Across 120 crystals, r²SCAN's static permittivity was typically 4% off below 20, and 21% above. Our DFT code gives the electrons' response and force constants. A repeat uses VASP. Our own scripts take slopes where runs give only forces or Berry phases, impose symmetry and sum rules, find the modes, and apply Gonze and Lee's formulas."}, "notes": ["Our DFT code calculated the response to a field and the vibrations at Γ by perturbation theory in PBEsol, for the relaxed crystal."], "values": {"electronic_permittivity": 5.26, "static_permittivity": 32.5, "refractive_index": 2.294, "birefringence": 0.034, "lowest_optical_vibration_at_Γ_in_cm⁻¹": 86, "highest_vibration_at_Γ_without_the_longitudinal_shift_in_cm⁻¹": 697, "highest_vibration_at_Γ_with_the_longitudinal_shift_in_cm⁻¹": 697}, "structure": {"cell": {"a": 5.525, "b": 5.575, "c": 9.569, "beta": 125.15}, "sites": [["La", "4e", 0.2572, 0.0369, 0.7494], ["Mg", "2a", 0, 0, 0], ["Ti", "2d", 0.5, 0, 0.5], ["O", "4e", 0.1767, 0.0198, 0.2572], ["O", "4e", 0.2622, 0.7054, 0.0418], ["O", "4e", 0.3391, 0.2187, 0.044]], "relaxed_in": "PBEsol", "starting_structure": "a measured one from the Crystallography Open Database"}, "notes_on_the_results": {"notes": ["Electronic permittivity ε∞, with the ions held: 5.24 along b, and from 5.20 to 5.35 in the plane of a and c, with a mean of 5.26. Well below the gap and above the vibrations, the mean gives a refractive index of 2.294, and the birefringence is 0.034.", "Born charges in e, as means over directions: La +4.29, Mg +2.43, Ti +5.14, O1 −2.70 (principal values −3.46, −2.62 and −2.03), O2 −2.67 (principal values −3.34, −2.38 and −2.29), O3 −2.70 (principal values −3.56, −2.39 and −2.14).", "Static permittivity, with the ions free and the cell held: 33.2 along b, and from 31.2 to 33.2 in the plane of a and c, with a mean of 32.5. Of the 27.2 that the ions add to the mean, 6.02 comes from the vibration at 164 cm⁻¹ (kinetic energy 49% O, 35% La and 12% Ti), 5.58 from that at 157 cm⁻¹ (59% O and 29% La) and 5.34 from that at 169 cm⁻¹ (53% O, 31% La and 11% Ti). The lowest vibration that adds 0.1 or more is at 100 cm⁻¹ (88% La), and adds 0.36. The polar vibrations' mean frequency, weighted by what each adds and taken over inverse squares, is 187 cm⁻¹.", "Optical vibrations at Γ, without the longitudinal shift, run from 86 to 697 cm⁻¹, and number 57. The lowest one's kinetic energy is 93% La, and the highest one's 100% O. With the field that a long polar wave brings, the polar vibrations reach 669 cm⁻¹ at most, so the highest frequency is still the 697 of one that isn't polar."]}, "run_times": {"this_calculation": ["Our DFT code, PBEsol DFPT Γ-point phonons, permittivity and Born charges with their ground state (20 atoms, 36 k-points, 144-point k-mesh for the field's response in a reduced basis): 2.5 min on 16 vCPUs (AMD EPYC)."]}}